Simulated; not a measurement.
{"formula": "CaIr2GaP", "space_group": "P4/nmm", "property": "relaxed structure and formation energy", "method": {"name": "r²SCAN", "program": "our DFT code", "known_error": "On compounds other than oxides and halides in our tests, it missed measured formation enthalpies by 0.06 eV per atom and volumes by 1.6% on average. Its competing phases and elements may have used one too. Put on one zero, their energies agreed within 0.13 meV per atom in nine of ten, but about one magnetic run in fifty ended in another state."}, "notes": ["A learned potential took the relaxation's first steps, and DFT finished it. No distortion of lower symmetry was looked for, except any that an order of spins or orbitals brings, so the crystal may be unstable against one.", "The values with spin–orbit coupling rest on a further run, with no atom moved. All the others leave it out. In our tests on six compounds, our DFT code and VASP differed by 0.01 eV per atom on average in the coupling's effect on the formation energy.", "The hull is built from a list of measured and predicted phases of these elements, in the same method. Most of those were relaxed by a learned potential and then loosely by DFT, which in a few left the potential's cell as it was.", "In our tests the cohesive energies of 22 transition metals missed by 0.4 eV per atom on average, and a compound carries its elements' errors in proportion.", "The states at the Fermi level are averaged over about 0.1 eV.", "A label such as Ir1 counts that element's sites, in the structure's order.", "Our list of phases has no other structure of this formula, so none was compared."], "values": {"formation_energy_eV_per_atom": -0.86, "energy_above_hull_meV_per_atom": 3, "cohesive_energy_eV_per_atom": 5.37, "band_gap_eV": 0.0, "states_at_fermi_level_per_eV_per_atom": 0.39, "unenhanced_sommerfeld_coefficient_mJ_per_K2_per_mol_of_atoms": 0.92, "density_g_per_cm3": 10.42, "volume_Å3_per_atom": 16.74, "magnetic_order": "none", "formation_energy_with_spin_orbit_eV_per_atom": -0.841, "band_gap_with_spin_orbit_eV": 0.0, "states_at_fermi_level_with_spin_orbit_per_eV_per_atom": 0.38, "dimensions_of_bonding": 3, "is_polar": false, "nearest_neighbours_Å": {"Ir–P": 2.29, "Ir–Ga": 2.55, "Ca–Ir": 3.03}, "neighbours": {"Ca": "8 Ir (4 at 3.03 and 4 at 3.26 Å), 4 P at 3.10 Å and 4 Ga at 3.30 Å", "Ir1": "4 P at 2.41 Å, 4 Ir at 2.84 Å and 4 Ca at 3.26 Å [IrP₄ tetrahedron]", "Ir2": "1 P at 2.29 Å, 4 Ga at 2.55 Å and 4 Ca at 3.03 Å", "Ga": "4 Ir at 2.55 Å, 4 Ga at 2.84 Å and 4 Ca at 3.30 Å [distorted cuboctahedron]", "P": "5 Ir (1 at 2.29 and 4 at 2.41 Å) and 4 Ca at 3.10 Å"}, "lowest_mixture_of_other_formulas": [{"formula": "CaIr4Ga4", "space_group": "P4/mmm", "share_of_atoms": 0.372, "formation_energy_eV_per_atom": -0.592, "structure_is_from": "our own calculations"}, {"formula": "CaIrP", "space_group": "P2_13", "share_of_atoms": 0.31, "formation_energy_eV_per_atom": -1.132, "structure_is_by_analogy": true}, {"formula": "Ca4Ir8P7", "space_group": "P2_1/m", "share_of_atoms": 0.262, "formation_energy_eV_per_atom": -1.003, "structure_is_from": "the Materials Project"}, {"formula": "Ir3Ga5", "space_group": "P-4n2", "share_of_atoms": 0.055, "formation_energy_eV_per_atom": -0.517, "structure_is_from": "the Materials Project"}], "energy_above_that_mixture_meV_per_atom": 3}, "structure": {"origin_choice": 2, "cell": {"a": 4.019, "c": 10.367}, "sites": [["Ca", "2c", 0.25, 0.25, 0.2473], ["Ir", "2a", 0.75, 0.25, 0], ["Ir", "2c", 0.25, 0.25, 0.6512], ["Ga", "2b", 0.75, 0.25, 0.5], ["P", "2c", 0.25, 0.25, 0.8722]], "relaxed_in": "r²SCAN", "before_relaxation": {"source": "a guess, made by putting other elements into another crystal's structure, and relaxing or resizing it with learned potentials", "space_group": "P4/nmm", "origin_choice": 2, "cell": {"a": 4.033, "c": 10.358}, "sites": [["Ca", "2c", 0.25, 0.25, 0.2479], ["Ir", "2a", 0.75, 0.25, 0], ["Ir", "2c", 0.25, 0.25, 0.6506], ["Ga", "2b", 0.75, 0.25, 0.5], ["P", "2c", 0.25, 0.25, 0.8734]]}}, "notes_on_the_results": {"notes": ["Through its 4 P, Ca shares edges with 4 Ca and 4 Ir, and corners with 4 Ca (Ca–P–Ca 133°) and 12 Ir. Through its 4 P, Ir1 shares edges with 4 Ca and 4 Ir, and corners with 8 Ca and 8 Ir (Ir–P–Ir 113 to 123°). Through its 1 P, Ir2 shares corners with 4 Ca and 4 Ir (Ir–P–Ir 123°). That count leaves out Ga.", "The formation energy is relative to fcc Ca, fcc Ir, α-Ga and black P (measured enthalpies usually start from red P or else from white P, which lies higher).", "The relaxed crystal is itself among the listed phases, one built by analogy with a form of CaIr₂GaGe.", "No lower state came from starting with parallel spins."]}, "run_times": {"relaxation_and_ground_state": ["The learned potential PET-MAD, first guess at the structure, which DFT may not use (10 atoms): 12 s on 4 vCPUs (AMD EPYC).", "Our DFT code, r²SCAN single point, 5 runs (10 atoms): from 9 s (196 k-points, light settings) to 22 s (576 k-points) on 4 vCPUs (AMD EPYC), summing to 72 s.", "Our DFT code, r²SCAN relaxation (10 atoms, 256 k-points, 5 steps): 11 s on 16 vCPUs (AMD EPYC).", "Our DFT code, r²SCAN single point with band energies (10 atoms, 256 k-points, bands at 148 k-points): 11 s on 16 vCPUs (AMD EPYC).", "Our DFT code, r²SCAN single point with density of states (10 atoms, 147 k-points, 1,176-point k-mesh for the density of states): 19 s on 4 vCPUs (AMD EPYC).", "Our DFT code, r²SCAN+SOC single point with density of states (10 atoms, 147 k-points, 1,176-point k-mesh for the density of states): 24 s on 16 vCPUs (AMD EPYC).", "Together these used 19 vCPU-minutes."]}}